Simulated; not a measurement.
{"formula": "Ca2Ga3Al2", "space_group": "C2/m", "property": "plasma frequency and Fermi velocity", "method": {"name": "r²SCAN", "program": "The DFT code and BoltzTraP2 26.3.1", "known_error": "In our tests on 28 metals, its plasma frequencies missed the measured ones by 13% in the median and were mostly too high, most of all in the magnets Fe and FeSn, at 1.7 and 2.6 times the measured."}, "notes": ["BoltzTraP2 interpolated the bands from 2871 irreducible k-points. The sums over the Fermi surface are at 300 K, without spin–orbit coupling. The plasma frequency is Drude's, unscreened. All electrons are taken to have one mean free path λ, which isn't calculated. Correlations that make electrons heavier are left out."], "values": {"plasma_frequency_eV": 4.5, "rms_fermi_velocity_1e5_m_per_s": 7.5, "resistivity_times_mean_free_path_1e-16_ohm_m2": 19.3, "lowest_plasma_frequency_eV": 3.02, "highest_plasma_frequency_eV": 5.6, "resistivity_times_mean_free_path_along_best_axis_1e-16_ohm_m2": 13.3, "resistivity_times_mean_free_path_along_worst_axis_1e-16_ohm_m2": 34.8}, "structure": {"cell": {"a": 11.32, "b": 4.267, "c": 6.765, "beta": 116.04}, "sites": [["Ca", "4i", 0.3576, 0, 0.2197], ["Ga", "2a", 0, 0, 0], ["Ga", "4i", 0.0867, 0, 0.4271], ["Al", "4i", 0.3396, 0, 0.7165]], "relaxed_in": "r²SCAN", "starting_structure": "a calculated one from the Alexandria database"}, "ground_state": {"method": "r²SCAN", "program": "dft", "energy_above_hull_meV_per_atom": 83, "magnetic_order": "none"}, "notes_on_the_results": {"notes": ["The plasma frequency is 5.60 eV at 20° from the normal to the ab plane, 4.51 along b and 3.02 at 20° from a, with a root mean square of 4.50. On their own k-mesh, these sums have 0.29 states per eV and atom at the Fermi level.", "The resistivity times λ is 13.3 × 10⁻¹⁶ Ω m² at 20° from the normal to the ab plane, 19.3 along b and 34.8 at 20° from a, with a harmonic mean of 19.3."]}, "run_times": {"this_property": ["r²SCAN single point with band energies, 7 runs (7 atoms, 300 k-points): from 8 s (bands at 144 k-points) to 25 s (bands at 2,871 k-points) on 16 vCPUs, summing to 86 s.", "BoltzTraP2, band interpolation and Boltzmann transport, 4 runs (7 atoms, 4 bands): from 8 s (144 irreducible k-points) to 70 s (2,871 irreducible k-points) on 4 vCPUs (AMD EPYC), summing to 1.7 min.", "Together these used 30 vCPU-minutes."]}}